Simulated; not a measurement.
{"formula": "HfNi2Al5", "space_group": "I4/mmm", "property": "orbital make-up of the electronic states", "method": {"name": "r²SCAN, with Löwdin's projections of the states", "program": "our DFT code", "known_error": "In our tests on 61 crystals, our DFT code and VASP agreed within 0.05 eV on a centre and 1 point on a share nine times in ten, but another choice of orbitals often changes a share by 10 to 60% of itself, and typically moves a centre by 0.1 eV, or by 0.3 for an early metal's d and 0.7 for a metal's p."}, "notes": ["Our DFT code projects the states on free atoms' orbitals, made orthogonal by Löwdin's method, and our own script averages over energy, so counts and shares are approximate.", "A shell's centre is the mean energy of the middle 80% of its filled states, over all its element's atoms, and its marks are the means around their 10% and 90% points. Its count includes its share of the bonds, so a formally empty shell has one too.", "Energies are from the Fermi level, and states are counted down to −12 eV, or −17 for Hf 5d and Al 3p. A shell may have gaps between its marks, so its centre is a mean and needn't be a level. Weight in a distant band can pull a mark far out, and the centre too.", "Densities of states are of both spins, and are converged to about 5%, except beside narrow peaks and in dips. Those at the Fermi level are averaged over about 0.1 eV, so beside a steep edge they take in its tail.", "The rest of the states lies in shells that aren't named, such as most elements' outer s, or in no orbital, as between the atoms. Most metals' empty p shells aren't projected on, so their neighbours' counts and shares take in part of that weight.", "These states are calculated without spin–orbit coupling, which would split Hf 5d."], "values": {"filled_shells": {"Hf 5d": {"electrons_per_atom": 3.6, "centre_eV": -2.43, "lower_mark_eV": -5.9, "upper_mark_eV": -0.5}, "Ni 3d": {"electrons_per_atom": 9.0, "centre_eV": -2.45, "lower_mark_eV": -4.0, "upper_mark_eV": -1.1}, "Al 3p": {"electrons_per_atom": 2.2, "centre_eV": -4.09, "lower_mark_eV": -8.2, "upper_mark_eV": -1.1}}, "states_at_the_fermi_level_per_eV_per_atom": 0.28, "mean_states_per_eV_per_atom_in_ranges_from_the_fermi_level": {"−1.5 to 0 eV": 0.48, "−0.3 to 0 eV": 0.35, "0 to 0.3 eV": 0.23, "0 to 1.5 eV": 0.26}, "shares_at_the_fermi_level_percent": {"Ni 3d": 33, "Al 3p": 32, "Hf 5d": 24, "the rest": 11}, "states_at_the_fermi_level_per_eV_per_atom_of_its_element": {"Hf 5d": 0.54, "Ni 3d": 0.37, "Al 3p": 0.14}}, "structure": {"cell": {"a": 3.98, "c": 14.418}, "sites": [["Hf", "2a", 0, 0, 0], ["Ni", "4e", 0, 0, 0.2403], ["Al", "2b", 0, 0, 0.5], ["Al", "8g", 0, 0.5, 0.1474]], "relaxed_in": "r²SCAN", "starting_structure": "a calculated one from the Materials Project"}, "ground_state": {"method": "r²SCAN", "program": "our DFT code", "energy_above_hull_meV_per_atom": 13, "magnetic_order": "none"}, "notes_on_the_results": {"notes": ["Within 1.5 eV of the Fermi level the density of states, per eV and atom and averaged over about 0.1 eV, is highest (0.74) at the lower end of that range. Within 1.5 eV of the Fermi level it is lowest (0.19) at +0.30 eV."]}, "run_times": {"this_property": ["Our DFT code, r²SCAN single point with density of states (8 atoms, 9×9×9 k-mesh, 17×17×17 k-mesh for the density of states): 13 s on 16 vCPUs (AMD EPYC)."]}}